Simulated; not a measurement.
{"formula": "KCa12Si4O18(SO4)2F", "space_group": "R-3m", "property": "dielectric response", "method": {"name": "r²SCAN perturbation theory, at 0 K", "program": "dft", "known_error": "In our tests against measurements, in r²SCAN, electronic permittivities of main-group and closed-shell compounds were typically 4% too high (65 crystals), and static ones under 20 were 4% off (85, mostly measured at room temperature)."}, "notes": ["The indices and the reflectance, at normal incidence, hold well below the gap and above the vibrations, and the polarisability is by Clausius and Mossotti's relation. A single permittivity is a mean over directions, and the single index and the reflectance follow from the mean electronic permittivity. The principal indices are listed lowest first, and the birefringence is their spread.", "Tensors have x along a and y in the plane of a and b, and a Born tensor is that of the atom at its site's listed position, with a row for each direction of the field. An element's sites are numbered in the structure's order.", "The listed frequencies are harmonic, at Γ and transverse, with each degenerate set given once. Stability away from Γ wasn't calculated.", "The remaining notes are on the crystal's structure and ground state.", "The gap in r²SCAN is typically 20 to 30% too narrow, by our tests."], "values": {"static_permittivity": 8.94, "electronic_permittivity": 2.83, "ionic_permittivity": 6.11, "refractive_index": 1.68, "principal_refractive_indices": [1.669, 1.687, 1.687], "birefringence": 0.018, "reflectance_below_the_gap": 0.065, "electronic_polarisability_Å3_per_formula_unit": 55.1, "static_permittivity_tensor": [[7.83, 0, 0], [0, 7.83, 0], [0, 0, 11.1]], "electronic_permittivity_tensor": [[2.85, 0, 0], [0, 2.85, 0], [0, 0, 2.79]], "born_charges_e": [{"site": "K", "mean": 1.33, "tensor": [[1.33, 0, 0], [0, 1.33, 0], [0, 0, 1.32]]}, {"site": "Ca1", "mean": 2.28, "tensor": [[2.4, -0.12, -0.02], [-0.12, 2.26, 0.01], [-0.01, 0.01, 2.18]]}, {"site": "Ca2", "mean": 2.38, "tensor": [[2.52, -0.15, -0.19], [-0.15, 2.35, 0.11], [-0.07, 0.04, 2.28]]}, {"site": "Si1", "mean": 2.87, "tensor": [[3.12, 0, 0], [0, 3.12, 0], [0, 0, 2.35]]}, {"site": "Si2", "mean": 2.99, "tensor": [[3.13, 0, 0], [0, 3.13, 0], [0, 0, 2.7]]}, {"site": "S", "mean": 3.46, "tensor": [[3.03, 0, 0], [0, 3.03, 0], [0, 0, 4.32]]}, {"site": "O1", "mean": -1.87, "tensor": [[-1.85, 0, 0], [0, -1.85, 0], [0, 0, -1.93]]}, {"site": "O2", "mean": -1.88, "tensor": [[-1.69, 0, 0], [0, -1.69, 0], [0, 0, -2.24]]}, {"site": "O3", "mean": -1.7, "tensor": [[-1.04, 0, 0], [0, -1.04, 0], [0, 0, -3.02]]}, {"site": "O4", "mean": -2.17, "tensor": [[-2.24, 0, 0], [0, -2.24, 0], [0, 0, -2.02]]}, {"site": "O5", "mean": -1.44, "tensor": [[-1.61, 0.29, -0.33], [0.29, -1.27, 0.19], [-0.34, 0.2, -1.43]]}, {"site": "O6", "mean": -1.91, "tensor": [[-2.29, 0.41, 0.19], [0.41, -1.81, -0.11], [0.21, -0.12, -1.63]]}, {"site": "O7", "mean": -1.88, "tensor": [[-2.33, 0.4, 0.15], [0.4, -1.86, -0.09], [0.22, -0.13, -1.44]]}, {"site": "F", "mean": -1.33, "tensor": [[-1.31, 0, 0], [0, -1.31, 0], [0, 0, -1.38]]}], "infrared_active_frequencies_cm-1": [86, 90, 106, 130, 160, 161, 176, 176, 182, 185, 212, 221, 238, 261, 264, 296, 308, 318, 334, 343, 355, 365, 399, 416, 449, 469, 496, 514, 533, 558, 606, 628, 825, 835, 865, 882, 912, 951, 976, 1136, 1141], "permittivity_that_each_adds": [0.15, 0.49, 0.21, 0.13, 0.05, 0.05, 0.01, 0.04, 0.02, 1.72, 0.07, 0.65, 0.09, 0.06, 0.09, 0.01, 0.8, 0.0, 0.05, 0.11, 0.08, 0.31, 0.16, 0.03, 0.06, 0.03, 0.03, 0.11, 0.02, 0.03, 0.03, 0.01, 0.03, 0.0, 0.04, 0.04, 0.09, 0.12, 0.0, 0.05, 0.03], "other_optical_frequencies_cm-1": [74, 76, 79, 97, 124, 131, 132, 138, 152, 163, 164, 176, 185, 186, 187, 207, 220, 231, 239, 258, 262, 269, 270, 276, 289, 301, 314, 316, 360, 369, 407, 436, 449, 464, 503, 515, 521, 562, 621, 628, 820, 843, 871, 897, 920, 951, 976, 1089, 1130], "highest_polar_longitudinal_frequency_cm-1": 1169}, "structure": {"cell": {"a": 7.178, "c": 40.998}, "sites": [["K", "3a", 0, 0, 0], ["Ca", "18h", 0.1544, 0.8456, 0.5337], ["Ca", "18h", 0.1575, 0.8425, 0.3982], ["Si", "6c", 0, 0, 0.0828], ["Si", "6c", 0, 0, 0.2041], ["S", "6c", 0, 0, 0.3233], ["O", "6c", 0, 0, 0.1232], ["O", "6c", 0, 0, 0.2446], ["O", "6c", 0, 0, 0.3597], ["O", "6c", 0, 0, 0.4318], ["O", "18h", 0.1119, 0.8881, 0.6891], ["O", "18h", 0.1256, 0.8744, 0.1921], ["O", "18h", 0.1263, 0.8737, 0.0727], ["F", "3b", 0, 0, 0.5]], "relaxed_in": "r²SCAN", "starting_structure": "a measured one from the Crystallography Open Database"}, "ground_state": {"method": "r²SCAN", "program": "dft", "energy_above_hull_meV_per_atom": 0, "magnetic_order": "none"}, "notes_on_the_results": {"notes": ["Of the 6.11 that the ions add to the mean permittivity, 1.72 comes from the vibration at 185 cm⁻¹ (kinetic energy 50% Ca and 37% O), 0.80 from that at 308 cm⁻¹ (46% O, 38% Ca and 11% Si) and 0.65 from that at 221 cm⁻¹ (77% Ca and 17% O). The lowest vibration that adds 0.1 or more is at 86 cm⁻¹ (70% K and 14% O), and adds 0.15. The polar vibrations' mean frequency, weighted by what each adds and taken over inverse squares, is 175 cm⁻¹.", "The lowest optical vibration's kinetic energy is 58% O and 42% Ca, and the highest one's 54% O and 45% S.", "The structure's symmetry forbids piezoelectricity."]}, "run_times": {"this_property": ["r²SCAN DFPT Γ-point phonons, permittivity and Born charges with their ground state (46 atoms, 25 k-points, further k-points of its own for the field's response): 3.0 min on 16 vCPUs (Intel Xeon)."]}}